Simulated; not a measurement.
{"formula": "Li2GaBS4", "space_group": "I-4", "property": "band gap", "method": {"name": "HSE06, without phonons or spin–orbit coupling, but for the values that name the coupling", "program": "dft", "known_error": "In our tests on crystals other than halides to which it gave 4 to 6 eV, HSE06 missed 14 measured band gaps by 0.4 eV on average, nearly always too narrow, and 28 edges of absorption by as much, either way."}, "structure": {"cell": {"a": 5.475, "c": 9.297}, "sites": [["Li", "2a", 0, 0, 0], ["Li", "2c", 0, 0.5, 0.25], ["Ga", "2b", 0, 0, 0.5], ["B", "2d", 0, 0.5, 0.75], ["S", "8g", 0.2021, 0.283, 0.6356]], "relaxed_in": "r²SCAN", "starting_structure": "a calculated one from the Alexandria database"}, "values": {"band_gap_eV": 4.02, "gap_type": "direct", "valence_top_at": "Γ", "conduction_bottom_at": "Γ", "least_direct_gap_eV": 4.02, "band_gap_with_spin_orbit_eV": 4.01}, "ground_state": {"method": "r²SCAN", "program": "dft", "energy_above_hull_meV_per_atom": 16, "band_gap_eV": 3.45, "magnetic_order": "none"}, "notes_on_the_results": {"notes": ["The gap with spin–orbit coupling is HSE06's, less the 0.01 eV that the coupling takes from the gap in r²SCAN on this structure."]}, "run_times": {"this_property": ["HSE06 single point with band energies (8 atoms, 32 k-points, bands at 3 k-points): 5 s on 16 vCPUs (AMD EPYC).", "r²SCAN+SOC single point with band energies (8 atoms, 75 k-points, with a search for the band edges over many further k-points): 13 s on 16 vCPUs (Intel Xeon).", "Together these used 4.8 vCPU-minutes.", "Of these, the runs added for a study of the band edges with spin–orbit coupling (methods run: r²SCAN+SOC) used 3.5 vCPU-minutes.", "A calculation may also rest on runs that weren't added for it."]}}